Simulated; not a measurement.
{"formula": "CsHBr2", "space_group": "I4/mcm", "property": "electric field gradients and quadrupole couplings", "method": {"name": "r²SCAN+rVV10", "program": "dft", "known_error": "In our tests on 74 crystals, 83 quadrupole couplings of various elements lay typically 10% from the measured ones, and within 25% four times in five, though small ones can be far off."}, "notes": ["The gradients are for atoms at rest. Vzz is the tensor's principal value of largest size. A coupling is the size of eQVzz/h, for the isotope's tabulated quadrupole moment Q (Stone, IAEA, INDC(NDS)-0833, 2021).", "Our tests had no ²H.", "The remaining notes are on the crystal's structure and ground state.", "The gap of a halide in r²SCAN+rVV10 is typically 25 to 35% too narrow, by our tests."], "caution": "The crystal's structure or ground state is in some doubt; see the notes after the results.", "values": {"sites": {"Cs": {"Vzz_1e21_V_per_m2": 0.56, "asymmetry": 0.0, "isotope": "133Cs", "quadrupole_coupling_size_MHz": 0.046, "highest_NQR_line_MHz": 0.01}, "H": {"Vzz_1e21_V_per_m2": 0.5, "asymmetry": 0.0, "isotope": "2H", "quadrupole_coupling_size_MHz": 0.034, "highest_NQR_line_MHz": 0.026}, "Br": {"Vzz_1e21_V_per_m2": 27.3, "asymmetry": 0.03, "Vzz_axis": "at right angles to c (towards a neighbouring H)", "isotope": "79Br", "quadrupole_coupling_size_MHz": 204, "highest_NQR_line_MHz": 102}}}, "structure": {"cell": {"a": 7.672, "c": 9.067}, "sites": [["Cs", "4a", 0, 0, 0.25], ["H", "4d", 0, 0.5, 0], ["Br", "8h", 0.1569, 0.6569, 0]], "relaxed_in": "r²SCAN+rVV10", "starting_structure": "a calculated one, made by putting other elements into a structure from the Materials Project or the Crystallography Open Database and relaxing it with the learned potential PET-OMat"}, "ground_state": {"method": "r²SCAN+rVV10", "program": "dft", "energy_above_hull_meV_per_atom": 5, "magnetic_order": "none"}, "notes_on_the_results": {"notes": ["Among the atoms of Br, Vzz lies along 2 different directions.", "By Löwdin's projections, Br's p orbital along the axis of Vzz holds 1.58 electrons, and the two across it 1.87 each on average. These counts move charge from anions to cations, so they compare only between sites with like neighbours, and to about 0.03 electron. In our tests such counts followed large changes of a gradient, but not always those of about 10%.", "The remaining notes are on the crystal's structure and ground state.", "The crystal lies 5 meV per atom above another structure of this formula, one from our own calculations in space group Pnma."]}, "run_times": {"this_property": ["r²SCAN+rVV10 single point with electric field gradients (8 atoms, 144 k-points): 19 s on 4 vCPUs (Intel Xeon).", "r²SCAN+rVV10 single point (8 atoms, 144 k-points): 21 s on 4 vCPUs (Intel Xeon).", "Together these used 2.7 vCPU-minutes."]}}